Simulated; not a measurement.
{"formula": "YbRu2Al10", "space_group": "Cmcm", "property": "orbital make-up of the electronic states", "method": {"name": "r²SCAN, with Löwdin's projections of the states", "program": "our DFT code", "known_error": "In our tests on 61 crystals, our DFT code and VASP agreed within 0.05 eV on a centre and 1 point on a share nine times in ten, but another choice of orbitals often changes a share by 10 to 60% of itself, and typically moves a centre by 0.1 eV, or by 0.3 for an early metal's d and 0.7 for a metal's p."}, "notes": ["Our DFT code projects the states on free atoms' orbitals, made orthogonal by Löwdin's method, and our own script averages over energy, so counts and shares are approximate.", "A shell's centre is the mean energy of the middle 80% of its filled states, over all its element's atoms, and its marks are the means around their 10% and 90% points. Its count includes its share of the bonds, so a formally empty shell has one too.", "Energies are from the Fermi level, and states are counted down to −12 eV, or −17 for Yb 5d and Al 3p. A shell may have gaps between its marks, so its centre is a mean and needn't be a level. Weight in a distant band can pull a mark far out, and the centre too.", "Densities of states are of both spins, and are converged to about 5%, except beside narrow peaks and in dips. Those at the Fermi level are averaged over about 0.1 eV, so beside a steep edge they take in its tail.", "The rest of the states lies in shells that aren't named, such as most elements' outer s, or in no orbital, as between the atoms. Most metals' empty p shells aren't projected on, so their neighbours' counts and shares take in part of that weight.", "The d shell of Yb is wide enough to take in part of the neighbours' states, so its weight in the filled states and at the Fermi level can be too high.", "These states are calculated without spin–orbit coupling, which would split Yb 4f.", "The remaining notes are on the crystal's structure and ground state.", "r²SCAN binds trivalent Yb too weakly, by about 0.6 eV for each Yb atom beyond its usual error, and divalent YbCl₂ by 0.4, in our tests against measurement. It also puts Yb's filled 4f levels too high, which narrows the gap of a compound of divalent Yb or closes it."], "caution": "The crystal's structure or ground state is in some doubt; see the notes after the results.", "structure": {"cell": {"a": 9.021, "b": 10.209, "c": 9.052}, "sites": [["Yb", "4c", 0, 0.123, 0.25], ["Ru", "8d", 0.25, 0.25, 0], ["Al", "8e", 0.2254, 0, 0], ["Al", "8f", 0, 0.1569, 0.5992], ["Al", "8f", 0, 0.376, 0.049], ["Al", "8g", 0.1512, 0.629, 0.25], ["Al", "8g", 0.2255, 0.3632, 0.25]], "relaxed_in": "r²SCAN", "starting_structure": "a calculated one from the Materials Project"}, "values": {"filled_shells": {"Yb 5d": {"electrons_per_atom": 2.2, "centre_eV": -3.25, "lower_mark_eV": -7.9, "upper_mark_eV": -0.6}, "Yb 4f": {"electrons_per_atom": 13.7, "centre_eV": -0.37, "lower_mark_eV": -0.5, "upper_mark_eV": -0.3}, "Ru 4d": {"electrons_per_atom": 7.7, "centre_eV": -2.7, "lower_mark_eV": -5.0, "upper_mark_eV": -1.0}, "Al 3p": {"electrons_per_atom": 2.1, "centre_eV": -3.94, "lower_mark_eV": -8.1, "upper_mark_eV": -0.9}}, "states_at_the_fermi_level_per_eV_per_atom": 0.4, "mean_states_per_eV_per_atom_in_ranges_from_the_fermi_level": {"−1.5 to 0 eV": 1.14, "−0.3 to 0 eV": 0.96, "0 to 0.3 eV": 0.3, "0 to 1.5 eV": 0.27}, "shares_at_the_fermi_level_percent": {"Al 3p": 40, "Yb 4f": 24, "Ru 4d": 15, "Yb 5d": 7, "the rest": 14}, "states_at_the_fermi_level_per_eV_per_atom_of_its_element": {"Yb 5d": 0.34, "Yb 4f": 1.27, "Ru 4d": 0.4, "Al 3p": 0.21}}, "ground_state": {"method": "r²SCAN", "program": "our DFT code", "energy_above_hull_meV_per_atom": 0, "magnetic_order": "none"}, "notes_on_the_results": {"notes": ["Within 1.5 eV of the Fermi level the density of states, per eV and atom and averaged over about 0.1 eV, is highest (4.33) at −0.35 eV. It stays above half of that from −0.47 to −0.23 eV. Within 1.5 eV of the Fermi level it is lowest (0.17) at +0.60 eV.", "The remaining notes are on the crystal's structure and ground state.", "Spin–orbit coupling takes the ground state's density of states at the Fermi level from 0.40 to 0.56 per eV per atom. So large a change may come from a sharp peak, and is then unreliable."]}, "run_times": {"this_property": ["Our DFT code, r²SCAN single point with density of states (26 atoms, 144 k-points, 800-point k-mesh for the density of states): 75 s on 16 vCPUs (AMD EPYC)."]}}